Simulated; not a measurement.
{"formula": "Cs3NaMn2I9", "space_group": "P-3m1", "property": "plasma frequency and Fermi velocity", "method": {"name": "r²SCAN+U+rVV10 (U = 1.7 eV on Mn)", "program": "The DFT code and BoltzTraP2 26.3.1", "known_error": "In our tests on 28 metals, its plasma frequencies missed the measured ones by 13% in the median and were mostly too high, most of all in the magnets Fe and FeSn, at 1.7 and 2.6 times the measured."}, "notes": ["BoltzTraP2 interpolated the bands from 101 irreducible k-points. The sums over the Fermi surface are at 300 K, without spin–orbit coupling. The plasma frequency is Drude's, unscreened. All electrons are taken to have one mean free path λ, which isn't calculated. Correlations that make electrons heavier are left out.", "These figures depend on the U, and this method can leave a real Mott insulator metallic.", "These are the figures of the magnetic order that is given, and can change much with that order.", "The remaining notes are on the crystal's structure and ground state.", "r²SCAN+U+rVV10 can choose the wrong magnetic order, or give one to a crystal that really has none."], "caution": "The crystal's structure or ground state is in some doubt; see the notes after the results.", "structure": {"cell": {"a": 8.239, "c": 10.187}, "sites": [["Cs", "1a", 0, 0, 0], ["Cs", "2d", "1/3", "2/3", 0.3387], ["Na", "1b", 0, 0, 0.5], ["Mn", "2d", "1/3", "2/3", 0.8309], ["I", "3e", 0.5, 0, 0], ["I", "6i", 0.171, 0.829, 0.6791]], "relaxed_in": "r²SCAN+U+rVV10 (U = 1.7 eV on Mn)", "starting_structure": "a calculated one from the Alexandria database"}, "values": {"plasma_frequency_eV": 0.84, "rms_fermi_velocity_1e5_m_per_s": 2.31, "resistivity_times_mean_free_path_1e-16_ohm_m2": 176, "lowest_plasma_frequency_eV": 0.64, "highest_plasma_frequency_eV": 0.93, "resistivity_times_mean_free_path_along_best_axis_1e-16_ohm_m2": 149, "resistivity_times_mean_free_path_along_worst_axis_1e-16_ohm_m2": 273, "spin_polarisation_of_current_percent": 92}, "ground_state": {"method": "r²SCAN+U+rVV10", "program": "dft", "energy_above_hull_meV_per_atom": 55, "magnetic_order": "ferromagnetic"}, "notes_on_the_results": {"notes": ["The plasma frequency is 0.93 eV in the ab plane and 0.64 along c, with a root mean square of 0.84.", "The resistivity times λ is 149 × 10⁻¹⁶ Ω m² in the ab plane and 273 along c, with a harmonic mean of 176.", "The mean plasma frequency is 0.83 eV for the majority spin and 0.16 eV for the minority spin, which add in squares. In these sums the two spins have 0.17 and 0.03 states per eV and atom, with root-mean-square velocities of 2.48 and 1.11 × 10⁵ m/s. With one relaxation time, the current's spin polarisation is 92%, in favour of the majority spin.", "The remaining notes are on the crystal's structure and ground state.", "The ground state's Fermi level lies about 0.2 eV below a gap of about 2.0 eV, with 1 hole between them for every 15 atoms.", "The crystal comes out as a metal with its U, which suits insulators: a U favours moments, and an order of charges or orbitals that would open a gap can be missed."]}, "run_times": {"this_property": ["r²SCAN+U+rVV10 single point with band energies, 5 runs (15 atoms, 144 k-points, spin-polarised): from 18 s (bands at 24 k-points) to 2.8 min (bands at 320 k-points) on 16 vCPUs, summing to 7.2 min.", "BoltzTraP2, band interpolation and Boltzmann transport, 3 runs (15 atoms): from 3 s (16 bands, 24 irreducible k-points) to 4 s (17 bands, 101 irreducible k-points) on 4 vCPUs (Intel Xeon), summing to 10 s.", "Together these used 1.9 vCPU-hours."]}}